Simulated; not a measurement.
{"formula": "Cu2In2SeS3", "space_group": "C2", "property": "piezoelectric response", "method": {"name": "r²SCAN, from the Berry phases and stresses of strained cells, the Born charges and the vibrations at Γ, at 0 K", "program": "dft", "known_error": "In our tests of r²SCAN on three crystals like wurtzite, d₃₃ was 2 to 20% from the measured one, and a soft crystal's coefficients, or those whose electrons' and atoms' parts largely cancel, can be much further off."}, "notes": ["The coefficients are the independent ones of one domain, in Voigt's notation, with x along a and y in the plane of a and b. e is for a held strain, and d for a free crystal.", "The remaining notes are on the crystal's structure and ground state.", "r²SCAN puts Cu's and Ag's filled d levels too high, so such a compound's gap is typically 0.6 to 1.1 eV too narrow, and can close."], "caution": "Some of these results are doubtful; see the notes after them.", "structure": {"cell": {"a": 12.567, "b": 5.592, "c": 5.586, "beta": 116.3}, "sites": [["Cu", "4c", 0.1324, 0, 0.3984], ["In", "4c", 0.1263, 0.4806, 0.8718], ["Se", "2a", 0, 0.7727, 0], ["S", "2b", 0, 0.2086, 0.5], ["S", "4c", 0.25, 0.7367, 0.7243]], "relaxed_in": "r²SCAN", "starting_structure": "a calculated one from the Open Quantum Materials Database"}, "values": {"largest_longitudinal_e_C_per_m2": null, "largest_longitudinal_d_pC_per_N": null, "largest_shear_d_pC_per_N": null, "size_of_hydrostatic_d_pC_per_N": null, "largest_longitudinal_g_mV_m_per_N": null, "largest_thickness_coupling_k2_percent": null, "largest_shear_thickness_coupling_k2_percent": null, "largest_clamped_film_e31f_C_per_m2": null, "largest_harvesting_figure_GPa": null, "e_C_per_m2": null, "d_pC_per_N": null}, "ground_state": {"method": "r²SCAN", "program": "dft", "energy_above_hull_meV_per_atom": 3, "magnetic_order": "none"}, "notes_on_the_results": {"notes": ["The numbers that follow are only as calculated, and are too unsure to count as results. In r²SCAN the least direct gap is only 0.29 eV, which is too small for us to rely on the response to a field.", "Piezoelectric stress coefficients, with x along a and y in the plane of a and b: e₁₄ = −0.19, e₁₆ = 0.18, e₂₁ = 0.20, e₂₂ = 0.04, e₂₃ = −0.09, e₂₅ = −0.12, e₃₄ = −0.14 and e₃₆ = −0.09 C/m². Strain coefficients, for a free crystal, as calculated but too unsure to count: d₁₄ = −5.2, d₁₆ = 5.1, d₂₁ = 2.2, d₂₂ = −0.1, d₂₃ = −1.4, d₂₅ = −3.4, d₃₄ = −3.7 and d₃₆ = −2.3 pC/N.", "Elastic constants, with the atoms free and no field: C₁₁ = 108, C₁₂ = 60.3, C₁₃ = 45.7, C₂₂ = 90.9, C₂₃ = 60.0, C₃₃ = 103, C₄₄ = 36.8, C₅₅ = 23.7, C₆₆ = 36.8, C₁₅ = −11.3, C₂₅ = 0.4, C₃₅ = 10.9 and C₄₆ = 0.9 GPa.", "The longitudinal e is largest in size along (x, y, z) = (−0.75, 0.59, 0.28), at +0.28 C/m². Of that, −0.68 comes from the electrons with the atoms held, and +0.96 from the atoms' shifts.", "A plate's most nearly longitudinal thickness vibration has a coupling k² of up to 0.6%, with the plate's normal along (x, y, z) = (−0.74, 0.61, 0.28). Along it, the static permittivity with the cell held is 12.9, and the stiffness against stretching is 120 GPa. A shear thickness vibration's k² is up to 1.3%, with the normal along (x, y, z) = (−0.93, 0.00, 0.36).", "In a film that its substrate holds in the plane, the transverse coefficient e₃₁,f, which is the charge on its faces for a stretch in the plane, is up to 0.26 C/m² in size, with the film's normal along (x, y, z) = (0.91, 0.00, 0.41). The harvesting figure e₃₁,f²/ε is up to 0.6 GPa, with the normal along (x, y, z) = (0.91, 0.00, 0.41), where the film's relative permittivity is 13.3.", "In size, the largest longitudinal d is 3.6 pC/N, along (x, y, z) = (−0.76, 0.58, 0.29). The largest voltage coefficient g of a plate with electrodes on its faces, which is d over the free crystal's permittivity, both along its normal, is 31.0 mV m/N, along (x, y, z) = (−0.76, 0.58, 0.30). The largest shear coefficient of any cut is 7.3 pC/N in size, with the field along (x, y, z) = (0.91, 0.00, 0.41), and the shear in the plane normal to the field. The hydrostatic coefficient, which is the polarisation that an equal pressure on all sides gives, is 0.7 pC/N in size. For a field along the polar axis, in whichever sense gives the larger result, the least of the three principal strain coefficients is −2.1 pC/N."]}, "run_times": {"this_property": ["r²SCAN DFPT Γ-point phonons, permittivity and Born charges with their ground state (8 atoms, 216 k-points, 8,064-point k-mesh for the field's response in a reduced basis): 2.0 h on 32 vCPUs (Intel Xeon).", "r²SCAN single point with Berry-phase polarisation, 9 runs (8 atoms, 8×8×8 k-mesh): 20 to 55 s each on 16 vCPUs, summing to 5.2 min.", "Together these used 65 vCPU-hours."]}}